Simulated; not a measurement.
{"fragment": "H", "formula": "H", "covered_by": "H*, 9 in the cell, or 7.3 a nm²", "face": "tetragonal MoSi₂(112)", "about": "Part of a network of reactions for the thermal atomic layer deposition of MoSi2 on itself. The slab was cut from the crystal at rev-vdW-DF2's lattice (a = 3.215, c = 7.867 Å), and is 8.3 Å thick, with its lowest 57% of atoms held and Si outermost. In rev-vdW-DF2 it had the lowest surface energy of 19 endings of 9 low-index faces that aren't polar, each in its smallest cell, at chemical potentials midway between those of the film's equilibria with its two neighbouring solids. In rev-vdW-DF2's tests of this slab with Cl, CO and an adatom, a finer k-mesh than the energies' moved an energy of adsorption by up to 0.02 eV (1.8%), a wider cell (where the site was the same) by 0.03 eV (2.3%), and more held layers by 0.09 eV (7.4%), where the percentages are of those energies' mean size. Its outer atoms shift off their symmetric places, in patterns that lie within 0.02 eV a cell of one another. The film is taken to be this form of the crystal, though it may grow in another, or be amorphous.", "method": "Plane-wave PAW DFT in our DFT code. rev-vdW-DF2 made the structures and vibrations, from starts that learned potentials proposed, and r²SCAN+rVV10, optB88-vdW and RPBE are single points on those structures. optB88-vdW is close kin to rev-vdW-DF2, so their agreement shows little. RPBE has no dispersion, so it binds large fragments too weakly, to the slab and to each other. A star marks what is adsorbed. Energies are electronic, with no zero-point energy unless they say so. PET-MAD ran with D3 dispersion. The slab is Mo24Si60, with its lowest 48 atoms held, in a cell of 1.24 nm² by 22.5 Å, with a dipole correction. Its k-mesh is 2×2 shifted for structures and 3×3 for energies, which are extrapolated from a Gaussian smearing of 0.2 eV. Each energy had a search for lower electronic states. rev-vdW-DF2's also tested for a magnet, and the other methods have spin only where it found one. In a bond or a structure the slab's atoms are marked (s) and the layer's (l), and z is from the slab's highest atom under the layer alone. Atoms count as bonded within 1.22 times the sum of their covalent radii plus 0.1 Å, and hollows of different stacking aren't told apart. Wavenumbers are with the slab held still, so by the reduced mass the stretch of a bond to one of its atoms is too low, by up to about half where that atom is much the lighter. The layer is held still too, so the stretch of a heavy atom's bond to one of its light atoms can be several times too low. The layer's copies are spectators, and whatever the equation names is added to them. Every structure has that same count, which stay whole on the slab but are arranged anew, and its energy is taken against the layer alone, as its own search arranged it, which needn't be the lowest way. What is added can squeeze the spectators into the rest of a small cell, which can cost more than on a wide face at this coverage. Only a metal atom that is added, bare or in a complex, may bond to spectators, and not if one of its ligands is their like. Any other bond to one counts as another species, and so as another step. Whether such a layer would form, or last at a process's temperature, isn't tested here.", "the_layer_alone_in_rev-vdW-DF2": {"copies_by_their_bonds": {"H to 1 Si": 6, "H to 1 Mo and 1 Si": 3}}, "known_errors": ["Against 9 binding energies of H, O and small molecules on Ru, Rh and Ir, derived from measurements, the mean absolute error was 0.33 eV (29% of the mean size) in rev-vdW-DF2, 0.49 (43%) in r²SCAN+rVV10, 0.33 (29%) in optB88-vdW and 0.29 (25%) in RPBE. In rev-vdW-DF2, all of them were too strong. RPBE's error is mostly that of NH₃ and two alkanes, which it binds too weakly or not at all. In rev-vdW-DF2, 7 differences between them of over 0.2 eV (0.61 on average) were 25% off, and 100% had the right sign. So rev-vdW-DF2 missed our pass mark (0.2 eV and 25%, with differences under 50% off and 85% right in sign). Trends between faces are barely tested. No measured case had a halogen, a precursor or a large ligand, or was on Mo or a compound.", "That check is of clean faces. Among spectators only two values were checked, water's binding among O on Ru and CO's barrier to burning among O on Rh (with 0.44 of a layer, against the measured 0.5), and the mean absolute error was 0.18 eV (20% of the mean size) in rev-vdW-DF2, 0.33 (37%) in r²SCAN+rVV10, 0.18 (21%) in optB88-vdW and 0.27 (30%) in RPBE. These are too few for a pass.", "A lower arrangement may exist. A fragment that is no step's reactant has seldom had such a start.", "Of 161 random states and tops on covered faces, a search twice as long from another seed found one lower by over 0.1 eV for 29 (18%), by 1.12 eV at most, and only a higher one for 25. It found one for 1 of the 2 that had none.", "In 14 random cases with no spin in the narrower cells, VASP's r²SCAN+rVV10 gave the saddles' heights over their two ends within 0.008 eV of this program's on average (1.0% of their mean size), and 0.04 eV at worst."], "search": "The learned potential PET-MAD relaxed 68 starts, and then 32 changes to the lowest. Some were set aside, as a spectator rose out of contact with the slab (9 starts). Another learned potential relaxed the lowest again. DFT relaxed 5 of the proposed structures.", "reaction": "0.5 H2(g) → H*", "its_energy_eV": {"covered": {"rev-vdW-DF2": -0.28, "r²SCAN+rVV10": -0.35, "optB88-vdW": -0.24, "RPBE": -0.16, "range": "0.19 eV, 74% of their mean size (0.11 eV without RPBE)", "signs": "agree"}, "clean": {"rev-vdW-DF2": -0.52, "r²SCAN+rVV10": -0.62, "optB88-vdW": -0.54, "RPBE": -0.47}}, "rise_from_the_clean_face_eV": {"rev-vdW-DF2": 0.24, "r²SCAN+rVV10": 0.28, "optB88-vdW": 0.29, "RPBE": 0.31, "range": "0.07 eV, 25% of their mean size (0.05 eV without RPBE)", "signs": "agree"}, "in_rev-vdW-DF2": {"bonded": "H to 1 Si", "bonded_on_the_clean_face": "H to 1 Si", "bonds_to_the_slab_Å": {"H1–Si(s)": [1.5]}, "bader_charge_e": -0.63, "work_function_eV": {"the_layer_alone": 4.85, "with_it": 4.84}, "wavenumbers_cm-1": "498 759 2047", "to_the_nearest_spectators_Å": ["H1–H(l) 2.22", "H1–H(l) 2.84", "H1–H(l) 4.50"], "structure_Å": "H1 0.00 0.00 1.49; Si(s) 0.13 0.02 0.00; H(l) 1.29 1.46 0.42; H(l) -2.00 -1.71 0.43; H(l) 3.17 -3.20 1.50"}, "run_times": ["a search for a fragment's layers with the learned potential PET-MAD (113 atoms): 2,880 s on 16 vCPUs (AMD EPYC).", "anneals by molecular dynamics, and relaxations with a learned potential, and not DFT (93 atoms): 134 s on one shared H100.", "relaxations with a learned potential, and not DFT, 2 runs (93 to 94 atoms): 2 s each on one shared H100.", "rev-vdW-DF2 relaxation of a slab in our DFT code, 9 runs (93 to 94 atoms): 46 to 315 s each on 16 vCPUs (AMD EPYC, Intel Xeon).", "rev-vdW-DF2 single point on a slab in our DFT code, with a search for lower electronic states, 4 runs (93 to 94 atoms): 21 to 827 s each on 16 vCPUs (AMD EPYC, Intel Xeon).", "a search for a fragment's poses with the learned potential PET-MAD (85 atoms): 53 s on 16 vCPUs (AMD EPYC).", "a search for a fragment's poses among spectators with the learned potential PET-MAD (94 atoms): 245 s on 16 vCPUs (AMD EPYC).", "r²SCAN+rVV10 single point on a slab in our DFT code, with a search for lower electronic states, 2 runs (93 to 94 atoms): 124 to 183 s each on 16 vCPUs (AMD EPYC, Intel Xeon).", "optB88-vdW single point on a slab in our DFT code, with a search for lower electronic states, 2 runs (93 to 94 atoms): 25 to 46 s each on 16 vCPUs (AMD EPYC).", "RPBE single point on a slab in our DFT code, with a search for lower electronic states, 2 runs (93 to 94 atoms): 20 to 56 s each on 16 vCPUs (AMD EPYC, Intel Xeon).", "rev-vdW-DF2 force constants of an adsorbate by finite differences in our DFT code (94 atoms): 64 s on 16 vCPUs (AMD EPYC)."]}